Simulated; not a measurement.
{"title": "On α-AlF₃(01-12) with one added AlF₃ unit, one Al atom takes 2 acac in exchange for the surface's halide", "sort": "ligand exchange", "process": "A model of a step in thermal atomic layer etching. Materials and reagents are varied systematically, so this pair needn't be a known or workable etch.", "surface": "α-AlF₃(01-12) with one added AlF₃ unit. The reacting atom is the added Al. It starts with 5 F as neighbours, of which 1 F is terminal.", "notation": "Each energy is that of its equation's right side less the left, so it's negative where energy is released. What isn't in square brackets is a gas. acac is acetylacetonate.", "series": [{"series": "On fluorides and fluorinated surfaces, a metal atom takes 2 acac in exchange for the surface's halide", "what_changes": "the surface", "here": "α-AlF₃(01-12) with one added AlF₃ unit"}, {"series": "On surfaces of AlF₃, a metal atom takes 2 acac in exchange for the surface's halide", "what_changes": "the face or the site", "here": "α-AlF₃(01-12) with one added AlF₃ unit"}, {"series": "On α-AlF₃(01-12) with one added AlF₃ unit, one Al atom takes 2 of an anionic ligand in exchange for the surface's halide", "what_changes": "the ligand", "here": "acac"}, {"series": "On α-AlF₃(01-12) with one added AlF₃ unit, one Al atom takes one acac after another", "what_changes": "their number", "here": 2}], "method": {"slab": "The slab was cut from the crystal, at r²SCAN+rVV10's lattice, as a stoichiometric and nonpolar one whose ending the learned potential PET-MAD chose. Both its sides were relaxed in r²SCAN+rVV10 before its lowest atoms were held. One formula unit was then put on top, in the lowest place that the potential found, as a model of a rough surface. For this record DFT relaxed all but the 56 held atoms of the slab's 196 (Al₄₉F₁₄₇), in a periodic cell of 13.87 by 13.87 Å at 88° (1.92 nm²) that is 32.5 Å high.", "dft": "Plane-wave PAW DFT in our DFT code, with a cutoff of 570 eV (around which the plane waves fade out), the Γ point alone, Gaussian smearing of 0.02 eV and a dipole correction. Each gas is one molecule in a box, at the same cutoff. Structures were converged on r²SCAN+rVV10's own forces, to 0.03 eV/Å unless a doubt says otherwise, by our optimiser, in which a learned potential only chooses the next point. Each energy is then a single point with a search for lower electronic states, magnetic ones included. The values in HSE06-D3(BJ), rev-vdW-DF2, RPBE and ωB97M-V are such single points on r²SCAN+rVV10's structures, and not those methods' own minima or saddles. RPBE has no dispersion term, so can put a state that dispersion binds, as it does a large adsorbed molecule, far too high.", "search": "Each changed surface was searched with the potential PET-MAD-S 1.6, learned from r²SCAN without spin, with D3(BJ) added, in 336 to 480 relaxations from random starts, short hot dynamics, ligands placed anew and hops of anions. Only forms in which every ligand is whole and bonded to the reacting atom, and no other metal atom has moved by over 1.6 Å, were counted. Those counts include a deeper search, from new starts and with more moves of anions, for the surface with 2 acac on its Al atom and 2 F fewer and the surface without its Al atom and 3 F. The vacancy was also searched without the limit on moves, which gained 0.1 eV at most. Molecules' shapes and spins were searched with the learned potential OrbMol-v2. DFT relaxed the lowest one or few of each, and its own lowest is given. A lower form may exist.", "crystal": "The bulk crystal is AlF₃ in the space group R-3c, relaxed in r²SCAN+rVV10, with a 5×5×5 mesh of k-points."}, "known_errors": ["This sort missed our check against the temperatures at which chlorosilanes and TiCl₄ begin to etch fluoride powders, which tests only an order. Over 17 cases, the energy of an atom's whole removal from one flat face in r²SCAN+rVV10 put 28 of 38 like pairs (74%) in the measured order, where the mark was 75% and chance gives 50%. Those cases rest on seven slabs, and no other ligand or sort of surface was tested.", "A search with twice the effort and another seed led DFT to a form of one of the changed surfaces over 0.1 eV lower in 11 of 46 repeated cases (by up to 1.33 eV). Those repeats were made without any deeper search. On halides, slabs with 1.5 to 2.1 times the atoms changed 12 cases' energies by 0.076 eV on average (2.1% of their mean size), and by at most 0.22. VASP, on the same structures and where it found the same total moments, changed 26 cases' energies by 0.035 eV on average (1.3% of their mean size), and by at most 0.18. A finer k-mesh changed 24 cases' energies by 0.007 eV on average (0.2% of their mean size), and by at most 0.08.", "With two or more ligands on the atom, one search alone can miss a far lower form. ", "Molecules and crystals passed our check of the changes between like cases, against measured or tabulated enthalpies, which include the vibrations that these energies lack. r²SCAN+rVV10's mean errors, with their shares of the enthalpies' mean size, were 0.17 eV (5%) for 19 sublimations of halides, 0.10 eV (9%) for 13 gaseous dimers and adducts, 0.31 eV (33%) for 9 gas reactions that each exchange two to four F for Cl (half of it from InF₃ alone) and 0.33 eV (35%) for 4 reactions that form gaseous acetylacetonates. In the first two groups its values mostly lie above the enthalpies. On r²SCAN+rVV10's structures the four shares were 4, 8, 50 and 52% in HSE06-D3(BJ); 11, 10, 39 and 46% in rev-vdW-DF2; 43, 42, 41 and 53% in RPBE; 4, 5, 35 and 24% in ωB97M-V.", "Energies are electronic ones, extrapolated to no smearing, with no zero-point, thermal or entropy terms and no spin–orbit coupling. They hold for this slab and coverage, and the slab's size wasn't varied for this case.", "These are differences between minima. No barrier was calculated, nor any decomposition of the ligands, and each gas is the one written molecule, though some would condense or form larger ones."], "values": [{"quantity": "energy to take up the last ligand from its acid", "definition": "[the surface with 1 acac on its Al atom and 1 F fewer] + Hacac → [the surface with 2 acac on its Al atom and 2 F fewer] + HF", "eV": {"r²SCAN+rVV10": -0.58, "HSE06-D3(BJ)": -0.76, "rev-vdW-DF2": -0.59, "RPBE": -0.62, "ωB97M-V": -0.64}, "agreement": "The 4 methods with dispersion agree on the sign, and span 0.18 eV, or 31% of r²SCAN+rVV10's value. RPBE, without dispersion, has the same sign as r²SCAN+rVV10."}, {"quantity": "energy for the atom to leave with its ligands", "definition": "[the surface with 2 acac on its Al atom and 2 F fewer] → [the surface without its Al atom and 3 F] + AlF(acac)₂", "eV": {"r²SCAN+rVV10": 3.78, "HSE06-D3(BJ)": 3.52, "rev-vdW-DF2": 3.2, "RPBE": 1.4, "ωB97M-V": 3.71}, "agreement": "The 4 methods with dispersion agree on the sign, and span 0.58 eV, or 15% of r²SCAN+rVV10's value. RPBE, without dispersion, has the same sign as r²SCAN+rVV10."}, {"quantity": "energy for the atom to leave as its plain halide", "definition": "[the starting surface] → [the surface without its Al atom and 3 F] + AlF₃", "eV": {"r²SCAN+rVV10": 3.51, "HSE06-D3(BJ)": 3.19, "rev-vdW-DF2": 2.85, "RPBE": 1.82, "ωB97M-V": 3.32}, "agreement": "The 4 methods with dispersion agree on the sign, and span 0.66 eV, or 19% of r²SCAN+rVV10's value. RPBE, without dispersion, has the same sign as r²SCAN+rVV10."}, {"quantity": "energy of the whole removal from this site", "definition": "[the starting surface] + 2 Hacac → [the surface without its Al atom and 3 F] + AlF(acac)₂ + 2 HF", "eV": {"r²SCAN+rVV10": 2.4, "HSE06-D3(BJ)": 2.09, "rev-vdW-DF2": 1.99, "RPBE": 1.3, "ωB97M-V": 2.14}, "agreement": "The 4 methods with dispersion agree on the sign, and span 0.41 eV, or 17% of r²SCAN+rVV10's value. RPBE, without dispersion, has the same sign as r²SCAN+rVV10."}, {"quantity": "energy of the whole removal from the bulk crystal", "definition": "[one Al atom's share of the bulk crystal] + 2 Hacac → AlF(acac)₂ + 2 HF", "eV": {"r²SCAN+rVV10": 2.32, "HSE06-D3(BJ)": 2.04, "rev-vdW-DF2": 1.96, "RPBE": 1.3, "ωB97M-V": 2.07}, "agreement": "The 4 methods with dispersion agree on the sign, and span 0.36 eV, or 16% of r²SCAN+rVV10's value. RPBE, without dispersion, has the same sign as r²SCAN+rVV10."}, {"quantity": "energy to take up the last ligand from another reagent", "definition": "[the surface with 1 acac on its Al atom and 1 F fewer] + Sn(acac)₂ → [the surface with 2 acac on its Al atom and 2 F fewer] + SnF(acac)", "eV": {"r²SCAN+rVV10": -0.8, "HSE06-D3(BJ)": -0.99, "rev-vdW-DF2": -0.85, "RPBE": -1.19, "ωB97M-V": -0.79}, "agreement": "The 4 methods with dispersion agree on the sign, and span 0.20 eV, or 25% of r²SCAN+rVV10's value. RPBE, without dispersion, has the same sign as r²SCAN+rVV10."}, {"quantity": "energy of the whole removal from this site by that reagent", "definition": "[the starting surface] + 2 Sn(acac)₂ → [the surface without its Al atom and 3 F] + AlF(acac)₂ + 2 SnF(acac)", "eV": {"r²SCAN+rVV10": 1.95, "HSE06-D3(BJ)": 1.64, "rev-vdW-DF2": 1.46, "RPBE": 0.17, "ωB97M-V": 1.84}, "agreement": "The 4 methods with dispersion agree on the sign, and span 0.49 eV, or 25% of r²SCAN+rVV10's value. RPBE, without dispersion, has the same sign as r²SCAN+rVV10."}], "notes": ["In the search for the surface with 1 acac on its Al atom and 1 F fewer, the learned potential met a form 0.34 eV below its own lowest, in which a ligand was no longer bonded to the reacting atom, and which DFT didn't calculate. That form was passed over, so the state may be metastable.", "In the search for the surface with 2 acac on its Al atom and 2 F fewer, the learned potential met a form 0.34 eV below its own lowest, in which a ligand was no longer bonded to the reacting atom, and which DFT didn't calculate. That form was passed over, so the state may be metastable."], "states": {"about": "All of these are r²SCAN+rVV10's, unless a key names another method. An atom's number is its place in the cell, and a bonded neighbour is any atom within about 1.3 times the sum of the covalent radii. A slab's gap and edges are those of the whole thin slab at its k-points, surface states and underside included, so they aren't the material's own. Where a molecule has no bound empty level, its LUMO is a state of its box. The dipole is the whole cell's, and is positive where its positive end is on top. Numbers differ from state to state. Positions are those of the reacting atom, its ligands and their bonded neighbours, or of the atoms around a vacancy, with the vacuum along +z.", "each": [{"state": "the starting surface", "formula": "Al₄₉F₁₄₇", "bonded_neighbours_Å": {"Al193": "F195 1.63, F181 1.83, F196 1.84, F194 1.84, F183 1.85"}, "bonds_that_tie_it_to_the_surface_Å": {"Al193": [1.83, 1.84, 1.84, 1.85]}, "bader_charges_e": {"Al193": 2.64}, "gap_eV": {"r²SCAN+rVV10": 6.67, "HSE06-D3(BJ)": 8.11}, "band_edges_from_the_vacuum_eV": {"r²SCAN+rVV10": {"highest_filled": -9.94, "lowest_empty": -3.27}, "HSE06-D3(BJ)": {"highest_filled": -11.13, "lowest_empty": -3.02}}, "dipole_e_Å": 0.18, "positions_Å": "F181 3.50 0.83 16.38; F183 1.04 3.36 16.57; Al193 2.30 2.06 16.99; F194 1.07 0.82 16.41; F195 2.34 2.02 18.61; F196 3.59 3.25 16.41"}, {"state": "the surface with 1 acac on its Al atom and 1 F fewer", "formula": "Al₄₉C₅H₇O₂F₁₄₆", "other_starts_relaxed_by_dft_lie_higher_by_eV": [0.0, 0.06, 0.08], "bonded_neighbours_Å": {"Al192": "F194 1.65, F181 1.84, F193 1.84, F195 1.87, F174 2.18, O202 2.02"}, "bonds_that_tie_it_to_the_surface_Å": {"Al192": [1.84, 1.84, 1.87, 2.18]}, "ligands'_bonds_to_metal_atoms_Å": ["acac: O196–Al16 1.85, O202–Al45 1.90, O202–Al192 2.02"], "rise_from_its_starting_place_Å": -0.2, "bader_charges_e": {"Al192": 2.63, "O196": -1.34, "O202": -1.43, "sum over the ligands": -0.8}, "gap_eV": {"r²SCAN+rVV10": 3.83, "HSE06-D3(BJ)": 4.71}, "dipole_e_Å": 1.21}, {"state": "the surface with 2 acac on its Al atom and 2 F fewer", "formula": "Al₄₉C₁₀H₁₄O₄F₁₄₅", "other_starts_relaxed_by_dft_lie_higher_by_eV": [0.01, 0.1, 0.53, 0.59], "bonded_neighbours_Å": {"Al192": "O201 1.75, O209 1.79, O215 1.83, F194 1.76, F180 1.87"}, "bonds_that_tie_it_to_the_surface_Å": {"Al192": [1.76, 1.87]}, "ligands'_bonds_to_metal_atoms_Å": ["acac: O195–Al17 1.80, O201–Al192 1.75", "acac: O209–Al192 1.79, O215–Al192 1.83"], "rise_from_its_starting_place_Å": 0.69, "bader_charges_e": {"Al192": 2.62, "O195": -1.36, "O201": -1.38, "O209": -1.37, "O215": -1.34, "sum over the ligands": -1.65}, "gap_eV": {"r²SCAN+rVV10": 3.62, "HSE06-D3(BJ)": 4.45}, "band_edges_from_the_vacuum_eV": {"r²SCAN+rVV10": {"highest_filled": -6.19, "lowest_empty": -2.57}, "HSE06-D3(BJ)": {"highest_filled": -6.67, "lowest_empty": -2.22}}, "dipole_e_Å": 2.16, "positions_Å": "Al17 7.40 0.36 14.83; F180 3.69 0.96 16.43; Al192 4.13 2.29 17.68; F194 4.42 3.38 16.32; O195 7.68 0.12 16.60; C196 7.99 -0.30 17.75; C197 9.11 -1.27 17.90; C198 7.36 0.14 18.93; C199 6.23 0.92 19.06; C200 5.70 1.27 20.42; O201 5.56 1.34 18.04; H202 9.04 -2.03 17.12; H203 9.10 -1.75 18.87; H204 10.05 -0.73 17.76; H205 7.79 -0.23 19.86; H206 5.74 2.35 20.54; H207 6.27 0.79 21.21; H208 4.65 0.97 20.49; O209 2.45 2.07 18.26; C210 1.71 2.95 18.87; C211 0.30 2.55 19.06; C212 2.20 4.18 19.31; C213 3.56 4.51 19.24; C214 4.04 5.85 19.66; O215 4.45 3.70 18.80; H216 -0.17 2.42 18.08; H217 -0.27 3.30 19.62; H218 0.26 1.59 19.58; H219 1.51 4.89 19.73; H220 4.18 6.45 18.75; H221 5.02 5.76 20.14; H222 3.34 6.37 20.30"}, {"state": "Hacac", "formula": "C₅H₈O₂", "bonded_neighbours_Å": {"H1": "O8 1.03"}, "bader_charges_e": {"H1": 0.65, "O8": -1.2}}, {"state": "HF", "formula": "HF", "bonded_neighbours_Å": {"H1": "F2 0.92"}, "bader_charges_e": {"H1": 0.72, "F2": -0.72}}, {"state": "the surface without its Al atom and 3 F", "formula": "Al₄₈F₁₄₄", "bonded_neighbours_Å": {"F180": "Al35 1.66", "F192": "Al45 1.66", "Al45": "F192 1.66, F173 1.84, F169 1.84, F182 1.85, F174 1.86, F168 1.90", "Al34": "F150 1.73, F173 1.76, F149 1.76, F148 1.76, F152 1.76", "Al47": "F146 1.73, F65 1.75, F169 1.76, F145 1.76, F175 1.76", "F182": "Al16 1.76, Al45 1.85", "Al16": "F101 1.73, F102 1.75, F100 1.76, F182 1.76, F103 1.76"}, "gap_eV": {"r²SCAN+rVV10": 6.76, "HSE06-D3(BJ)": 8.2}, "dipole_e_Å": 0.0, "positions_Å": "Al16 -2.95 3.88 14.53; Al34 3.98 3.88 14.53; Al45 0.55 3.86 14.92; Al47 0.38 0.41 14.53; F180 3.59 0.81 16.50; F182 -1.21 4.09 14.41; F192 0.24 4.27 16.49"}, {"state": "AlF(acac)₂", "formula": "AlC₁₀H₁₄O₄F", "bonded_neighbours_Å": {"Al1": "F2 1.67, O23 1.83, O9 1.83, O17 1.88, O3 1.88"}, "bader_charges_e": {"Al1": 2.61, "F2": -0.88, "O3": -1.32, "O9": -1.35, "O17": -1.32, "O23": -1.35}, "homo_lumo_gap_eV": {"r²SCAN+rVV10": 3.81, "HSE06-D3(BJ)": 4.65}, "positions_Å": "Al1 11.21 10.45 8.78; F2 11.74 11.14 7.36; O3 9.68 9.68 7.99; C4 8.47 10.03 8.08; C5 7.51 9.33 7.17; C6 8.01 11.00 8.98; C7 8.88 11.64 9.86; C8 8.38 12.64 10.85; O9 10.15 11.43 9.89; H10 7.80 9.52 6.14; H11 7.59 8.25 7.33; H12 6.48 9.64 7.32; H13 6.96 11.24 9.02; H14 7.30 12.78 10.79; H15 8.65 12.31 11.86; H16 8.88 13.59 10.69; O17 12.66 11.11 9.79; C18 13.66 10.50 10.25; C19 14.74 11.35 10.85; C20 13.79 9.10 10.23; C21 12.79 8.29 9.71; C22 12.91 6.80 9.73; O23 11.71 8.74 9.18; H24 15.56 10.76 11.25; H25 14.31 11.97 11.64; H26 15.12 12.03 10.08; H27 14.67 8.64 10.65; H28 12.85 6.42 8.71; H29 12.06 6.38 10.28; H30 13.84 6.47 10.19"}, {"state": "AlF₃", "formula": "AlF₃", "bonded_neighbours_Å": {"Al1": "F4 1.63, F3 1.63, F2 1.63"}, "bader_charges_e": {"Al1": 2.6, "F4": -0.87}}, {"state": "Sn(acac)₂", "formula": "SnC₁₀H₁₄O₄", "bonded_neighbours_Å": {"Sn1": "O8 2.15, O22 2.15, O2 2.26, O16 2.26"}, "bader_charges_e": {"Sn1": 1.45, "O22": -1.25}}, {"state": "SnF(acac)", "formula": "SnC₅H₇O₂F", "bonded_neighbours_Å": {"Sn1": "F2 1.96, O9 2.13, O3 2.13"}, "bader_charges_e": {"Sn1": 1.44, "F2": -0.76, "O9": -1.25}}]}, "run_times": ["r²SCAN+rVV10 relaxation in our DFT code, with the learned potential PET-MAD choosing the steps, 12 runs (192 to 222 atoms): 88 to 753 s each on 16 vCPUs (AMD EPYC, Intel Xeon).", "r²SCAN+rVV10 single point in our DFT code, with a search for lower electronic states, 12 runs (192 to 222 atoms): 101 to 271 s each on 16 vCPUs (AMD EPYC, Intel Xeon).", "search for low forms with the learned potential PET-MAD and D3(BJ), 7 runs (192 to 222 atoms): 4,066 to 8,589 s each on 16 vCPUs (AMD EPYC).", "search for low forms with the learned potential PET-MAD and D3(BJ) (196 atoms): 4,768 s on 32 vCPUs (AMD EPYC).", "rev-vdW-DF2 single point in our DFT code, with a search for lower electronic states, 5 runs (192 to 222 atoms): 75 to 144 s each on 16 vCPUs (AMD EPYC, Intel Xeon).", "RPBE single point in our DFT code, with a search for lower electronic states, 5 runs (192 to 222 atoms): 63 to 96 s each on 16 vCPUs (AMD EPYC, Intel Xeon).", "HSE06-D3(BJ) single point in our DFT code, with a search for lower electronic states, 3 runs (196 to 222 atoms): 17 to 24 s each on one H200.", "ωB97M-V single point in our DFT code, with a search for lower electronic states, 2 runs (196 to 222 atoms): 52 to 75 s each on one H200.", "ωB97M-V single point in our DFT code, with a search for lower electronic states (209 atoms): 62 s on one H100.", "search for a molecule's low forms with the learned potential OrbMol-v2, 6 runs (2 to 30 atoms): 16 to 932 s each on 8 vCPUs (AMD EPYC).", "r²SCAN+rVV10 relaxation of a molecule in our DFT code, with the learned potential OrbMol-v2 choosing the steps, 6 runs (2 to 30 atoms): 12 to 823 s each on 16 vCPUs (AMD EPYC).", "r²SCAN+rVV10 single point of a molecule in our DFT code, with a search for lower electronic states, 4 runs (2 to 16 atoms): 29 to 53 s each on 8 vCPUs (AMD EPYC).", "rev-vdW-DF2 single point of a molecule in our DFT code, with a search for lower electronic states, 4 runs (2 to 16 atoms): 18 to 34 s each on 8 vCPUs (AMD EPYC).", "RPBE single point of a molecule in our DFT code, with a search for lower electronic states, 4 runs (2 to 16 atoms): 9 to 20 s each on 8 vCPUs (AMD EPYC).", "HSE06-D3(BJ) single point of a molecule in our DFT code, with a search for lower electronic states, 4 runs (15 to 30 atoms): 13 to 19 s each on one H200.", "ωB97M-V single point of a molecule in our DFT code, with a search for lower electronic states, 4 runs (15 to 30 atoms): 21 to 32 s each on one H200.", "HSE06-D3(BJ) single point of a molecule in our DFT code, with a search for lower electronic states, 2 runs (2 to 4 atoms): 19 to 20 s each on 8 vCPUs (AMD EPYC).", "ωB97M-V single point of a molecule in our DFT code, with a search for lower electronic states, 2 runs (2 to 4 atoms): 63 to 66 s each on 8 vCPUs (AMD EPYC).", "HSE06-D3(BJ) single point in our DFT code, with a search for lower electronic states, 2 runs (192 atoms): 418 to 428 s each on 16 vCPUs (AMD EPYC).", "ωB97M-V single point in our DFT code, with a search for lower electronic states, 2 runs (192 atoms): 1,727 to 2,219 s each on 16 vCPUs (AMD EPYC).", "r²SCAN+rVV10 single point of a molecule in our DFT code, with a search for lower electronic states, 2 runs (29 to 30 atoms): 47 to 77 s each on 16 vCPUs (AMD EPYC).", "rev-vdW-DF2 single point of a molecule in our DFT code, with a search for lower electronic states, 2 runs (29 to 30 atoms): 32 to 62 s each on 16 vCPUs (AMD EPYC).", "RPBE single point of a molecule in our DFT code, with a search for lower electronic states, 2 runs (29 to 30 atoms): 17 to 27 s each on 16 vCPUs (AMD EPYC).", "r²SCAN+rVV10 single point of the bulk crystal in our DFT code, with a search for lower electronic states (8 atoms): 4 s on 16 vCPUs (AMD EPYC).", "rev-vdW-DF2 single point of the bulk crystal in our DFT code, with a search for lower electronic states (8 atoms): 4 s on 16 vCPUs (AMD EPYC).", "RPBE single point of the bulk crystal in our DFT code, with a search for lower electronic states (8 atoms): 3 s on 16 vCPUs (AMD EPYC).", "HSE06-D3(BJ) single point of the bulk crystal in our DFT code, with a search for lower electronic states (8 atoms): 42 s on 16 vCPUs (AMD EPYC).", "ωB97M-V single point of the bulk crystal in our DFT code, with a search for lower electronic states (8 atoms): 23 s on one H200."]}